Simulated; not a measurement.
{"formula": "La5Zn2N2", "space_group": "Ima2", "property": "Bader charges", "method": {"name": "r²SCAN+rVV10, with Bader's analysis of the density", "program": "our DFT code", "known_error": "In our tests on over 100 crystals, our DFT code's and VASP's mean charges of an element differed by 0.01 e in the median, and by about 0.3 e at most, in perchlorates, where our DFT code's match a calculation with all the electrons."}, "notes": ["Sites are numbered by element in the order of the structure's list, and are given only where an element's atoms differ by 0.05 e or more.", "A Bader charge is not an oxidation state: in a salt it's usually smaller, and in an alloy it also counts how the atoms share the space.", "Our own script averages the atoms' charges, and gives any maximum of the density on a bond between two like atoms of a non-metal or metalloid to those atoms.", "Electrons between the atoms, as in an electride, count as an atom's unless the density has a maximum there."], "structure": {"cell": {"a": 18.638, "b": 7.32, "c": 7.087}, "sites": [["La", "4b", 0.25, 0.1228, 0], ["La", "8c", 0.0118, 0.2453, 0.1502], ["La", "8c", 0.1399, 0.5478, 0.9191], ["Zn", "8c", 0.102, 0.5173, 0.3966], ["N", "4a", 0, 0, 0.4032], ["N", "4b", 0.25, 0.0865, 0.3463]], "relaxed_in": "r²SCAN+rVV10", "starting_structure": "a calculated one from the Alexandria database"}, "values": {"mean_charges_e": {"La": 1.36, "Zn": -1.58, "N": -1.81}, "charges_of_unlike_sites_e": {"La1": 1.5, "La2": 1.24, "La3": 1.41}, "mean_basin_volumes_Å3": {"La": 26.5, "Zn": 37.0, "N": 17.5}}, "ground_state": {"method": "r²SCAN+rVV10", "program": "our DFT code", "energy_above_hull_meV_per_atom": 89, "magnetic_order": "none"}, "run_times": {"this_property": ["Our DFT code, r²SCAN+rVV10 single point with Bader charges (18 atoms, 200 k-points): 32 s on 16 vCPUs (AMD EPYC)."]}}